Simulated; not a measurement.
{"formula": "Hf2Mn2Si2C", "space_group": "C2/m", "property": "Bader charges", "method": {"name": "r²SCAN, with Bader's analysis of the density", "program": "our DFT code", "known_error": "In our tests on over 100 crystals, our DFT code's and VASP's mean charges of an element differed by 0.01 e in the median, and by about 0.3 e at most, in perchlorates, where our DFT code's match a calculation with all the electrons."}, "notes": ["A Bader charge is not an oxidation state: in a salt it's usually smaller, and in an alloy it also counts how the atoms share the space.", "Our own script averages the atoms' charges, and gives any maximum of the density on a bond between two like atoms of a non-metal or metalloid to those atoms.", "Electrons between the atoms, as in an electride, count as an atom's unless the density has a maximum there.", "The values leave out spin–orbit coupling.", "The remaining notes are on the crystal's structure and ground state.", "r²SCAN can give a metal moments that are too large, or that the real one lacks, and can choose the wrong order."], "structure": {"cell": {"a": 10.159, "b": 3.589, "c": 6.458, "beta": 125.12}, "sites": [["Hf", "4i", 0.4353, 0, 0.7109], ["Mn", "4i", 0.2075, 0, 0.0942], ["Si", "4i", 0.1406, 0, 0.6686], ["C", "2a", 0, 0, 0]], "relaxed_in": "r²SCAN", "starting_structure": "a calculated one from the Alexandria database"}, "values": {"mean_charges_e": {"Hf": 1.73, "Mn": 0.18, "Si": -1.03, "C": -1.76}, "mean_basin_volumes_Å3": {"Hf": 13.2, "Mn": 11.5, "Si": 17.4, "C": 11.9}}, "ground_state": {"method": "r²SCAN", "program": "our DFT code", "energy_above_hull_meV_per_atom": 118, "magnetic_order": "antiferromagnetic"}, "run_times": {"this_property": ["Our DFT code, r²SCAN single point with Bader charges (14 atoms, 540 k-points, spin-polarised): 90 s on 16 vCPUs (Intel Xeon)."]}}